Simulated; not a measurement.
{"formula": "Y3AuSn3", "space_group": "C2/m", "property": "plasma frequency and Fermi velocity", "method": {"name": "r²SCAN", "program": "The DFT code and BoltzTraP2 26.3.1", "known_error": "In our tests on 28 metals, its plasma frequencies missed the measured ones by 13% in the median and were mostly too high, most of all in the magnets Fe and FeSn, at 1.7 and 2.6 times the measured."}, "notes": ["BoltzTraP2 interpolated the bands from 3322 irreducible k-points. The sums over the Fermi surface are at 300 K, without spin–orbit coupling. The plasma frequency is Drude's, unscreened. All electrons are taken to have one mean free path λ, which isn't calculated. Correlations that make electrons heavier are left out."], "values": {"plasma_frequency_eV": 2.05, "rms_fermi_velocity_1e5_m_per_s": 3.23, "resistivity_times_mean_free_path_1e-16_ohm_m2": 40.7, "lowest_plasma_frequency_eV": 1.73, "highest_plasma_frequency_eV": 2.44, "resistivity_times_mean_free_path_along_best_axis_1e-16_ohm_m2": 26.3, "resistivity_times_mean_free_path_along_worst_axis_1e-16_ohm_m2": 60.5}, "structure": {"cell": {"a": 11.285, "b": 4.503, "c": 14.991, "beta": 109.15}, "sites": [["Y", "4i", 0.0215, 0, 0.3778], ["Y", "4i", 0.1008, 0, 0.9249], ["Y", "4i", 0.2319, 0, 0.2294], ["Au", "4i", 0.2705, 0, 0.6202], ["Sn", "4i", 0.36, 0, 0.4584], ["Sn", "4i", 0.3725, 0, 0.9238], ["Sn", "4i", 0.4919, 0, 0.772]], "relaxed_in": "r²SCAN", "starting_structure": "a calculated one from the Alexandria database"}, "ground_state": {"method": "r²SCAN", "program": "dft", "energy_above_hull_meV_per_atom": 66, "magnetic_order": "none"}, "notes_on_the_results": {"notes": ["The plasma frequency is 2.44 eV at 5° from c, 1.90 at 5° from the normal to the bc plane and 1.73 along b, with a root mean square of 2.05. On their own k-mesh, these sums have 0.39 states per eV and atom at the Fermi level.", "The resistivity times λ is 26.3 × 10⁻¹⁶ Ω m² at 3° from c, 52.4 at 3° from the normal to the bc plane and 60.5 along b, with a harmonic mean of 40.7."]}, "run_times": {"this_property": ["r²SCAN single point with band energies, 11 runs (14 atoms, 144 k-points): from 13 s (bands at 69 k-points) to 1.8 min (bands at 481 k-points) on 16 vCPUs, summing to 10 min.", "BoltzTraP2, band interpolation and Boltzmann transport, 4 runs (14 atoms, 8 bands): from 3 s (69 irreducible k-points) to 9 s (1,256 irreducible k-points) on 4 vCPUs (AMD EPYC), summing to 19 s.", "BoltzTraP2, band interpolation and Boltzmann transport (14 atoms, 8 bands, 3,322 irreducible k-points): 28 s on 32 vCPUs (AMD EPYC).", "Together these used 3.0 vCPU-hours."]}}